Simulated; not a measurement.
{"material": "amorphous La₀.₆Zr₀.₄O₁.₇ on AlGaAs₂", "family": "amorphous insulators on silicon, germanium and other cubic channels", "design": {"channel": "AlGaAs2", "host": "La", "guest": "Zr", "share": 0.4, "nitrogen": 0}, "what": "one periodic stack of amorphous La₀.₆Zr₀.₄O₁.₇ and AlGaAs₂(001), with two interfaces", "formula": "Al24Ga24La26Zr17As40O85", "method": "A stack is periodic, with two abrupt interfaces on AlGaAs₂(001), and has no native oxide, interlayer, hydrogen or fixed charge. Both of the channel's faces end in Al and Ga. The insulator has just enough extra anions to take the electrons of the faces' cut bonds. The channel is an unstrained, ordered cell of eight atoms, and not a random alloy. The insulator was melted and quenched between the faces by the learned potential PET-MAD, with every mass set to 25 u, under restraints that keep the channel whole, its back bonds free of anions, the anions apart and the film unpolarised. Then r²SCAN relaxed it for up to about eight steps at one k-point, with the channel's inner planes held, and lined up the two sides by the potentials at their atoms. The insulator's edges are medians over 6 cells of the glass alone, which PET-MAD quenched and r²SCAN relaxed. They are from PBE0 with 1/ε∞ of exact exchange, in one snapshot of PET-MAD's zero-point and 300 K vibrations. The channel's edges are HSE06's at r²SCAN's lattice, with the valence edge raised as spin–orbit coupling raises r²SCAN's. The code is our DFT code, but for the channel's lattice and spin–orbit shift and the glass's ε∞, which are VASP's.", "check_against_measurements": {"summary": "This method failed its check, against internal photoemission from one group on 12 channels and photoemission from seven groups on silicon. Between channels, a change in the insulator's conduction edge over the channel's valence edge was 0.68 eV off (root mean square), where 0.5 was allowed and predicting no change gives 0.70. A change of insulator was 0.69 eV off for electrons, against 0.64, and 0.87 for holes, against 0.92. Without silica, both were about twice as far off as predicting no change. Against internal photoemission, the conduction edges of insulators other than silica lay 0.5 eV too low on silicon, on average, and 0.5 eV too high on germanium. Barriers for holes were 0.7 eV too high on average, and Al₂O₃'s and HfO₂'s on silicon 0.9 to 2.3 eV too high. Nine of the alloy channels weren't compared, SiGe among them. The channel's gap, which the barrier for electrons subtracts, is unchecked, as are the density, the permittivity and the bonds.", "properties": {}}, "caveats": ["The potential feels no long-range field, and it sets where the ions near the interface end up, and so the interface's dipole. Melting eight pairs again in r²SCAN moved their mean barriers by up to 0.7 eV, and the standard errors leave that out.", "A stack has a gap if r²SCAN gives it over 0.3 eV at its one k-point. The others are averaged in, and the mean is unsound if they are the majority.", "By our own rule, a cell is partly crystallised if its cations' strongest Bragg peak is over half a perfect crystal's. Glassy ones have 0.15 to 0.4 of it, and some lie between.", "The hybrid's gaps of these glasses can miss those of real films by about 2 eV either way. Silica's is 9.9 eV against a measured 8.9 (Afanas'ev and Stesmans, 2000)."], "this_stack": {"electron_barrier_ev": 1.258, "hole_barrier_ev": 2.555, "r2scan_gap_at_one_k_point_ev": 2.079}, "mean_of_all_stacks": {"electron_barrier_ev": 1.336, "hole_barrier_ev": 2.476, "percent_with_a_gap": 100.0}, "partly_crystallised": false, "strongest_bragg_peak_of_the_cations": 0.182, "mean_atom_of_the_channel_faces": {"bonds_to_insulator_anions": 2.0, "bonds_to_insulator_cations": 0.0, "bonds_along_the_face": 0.0, "share_with_under_four_bonds": 0.062}, "largest_force_left_ev_angstrom": 0.354, "quench_ps": 13.8, "structure_from_learned_potential": {"lattice_angstrom": [[11.347, 0.0, 0.0], [0.0, 11.347, 0.0], [0.0, 0.0, 31.667]], "sites_fractional": [["Al", 0.9855, 0.0072, 0.4427], ["Ga", 0.2843, 0.2844, 0.4179], ["Al", 0.0269, 0.533, 0.462], ["Ga", 0.2266, 0.7413, 0.4546], ["Al", 0.5207, 0.0054, 0.4729], ["Ga", 0.7161, 0.2286, 0.4408], ["Al", 0.4694, 0.4828, 0.4484], ["Ga", 0.7916, 0.7848, 0.4551], ["As", 0.1076, 0.3875, 0.405], ["As", 0.3916, 0.1139, 0.4015], ["As", 0.1291, 0.8833, 0.4051], ["As", 0.3667, 0.6323, 0.4067], ["As", 0.6157, 0.3817, 0.4022], ["As", 0.8634, 0.1266, 0.3979], ["As", 0.6222, 0.878, 0.4138], ["As", 0.8848, 0.6278, 0.4105], ["Al", 0.9967, 0.2518, 0.3575], ["Ga", 0.254, 0.0013, 0.3582], ["Al", 0.003, 0.7529, 0.3609], ["Ga", 0.2495, 0.5081, 0.3587], ["Al", 0.502, 0.2497, 0.3565], ["Ga", 0.7396, 0.9914, 0.359], ["Al", 0.5017, 0.753, 0.3627], ["Ga", 0.7543, 0.5046, 0.3612], ["As", 0.1246, 0.125, 0.3135], ["As", 0.3754, 0.375, 0.3135], ["As", 0.1246, 0.625, 0.3135], ["As", 0.3754, 0.875, 0.3135], ["As", 0.6246, 0.125, 0.3135], ["As", 0.8754, 0.375, 0.3135], ["As", 0.6246, 0.625, 0.3135], ["As", 0.8754, 0.875, 0.3135], ["Al", 0.0, 0.0, 0.2687], ["Ga", 0.25, 0.25, 0.2687], ["Al", 0.0, 0.5, 0.2687], ["Ga", 0.25, 0.75, 0.2687], ["Al", 0.5, 0.0, 0.2687], ["Ga", 0.75, 0.25, 0.2687], ["Al", 0.5, 0.5, 0.2687], ["Ga", 0.75, 0.75, 0.2687], ["As", 0.1246, 0.375, 0.224], ["As", 0.3754, 0.125, 0.224], ["As", 0.1246, 0.875, 0.224], ["As", 0.3754, 0.625, 0.224], ["As", 0.6246, 0.375, 0.224], ["As", 0.8754, 0.125, 0.224], ["As", 0.6246, 0.875, 0.224], ["As", 0.8754, 0.625, 0.224], ["Al", 0.0, 0.25, 0.1792], ["Ga", 0.25, 0.0, 0.1792], ["Al", 0.0, 0.75, 0.1792], ["Ga", 0.25, 0.5, 0.1792], ["Al", 0.5, 0.25, 0.1792], ["Ga", 0.75, 0.0, 0.1792], ["Al", 0.5, 0.75, 0.1792], ["Ga", 0.75, 0.5, 0.1792], ["As", 0.1246, 0.125, 0.1344], ["As", 0.3754, 0.375, 0.1344], ["As", 0.1246, 0.625, 0.1344], ["As", 0.3754, 0.875, 0.1344], ["As", 0.6246, 0.125, 0.1344], ["As", 0.8754, 0.375, 0.1344], ["As", 0.6246, 0.625, 0.1344], ["As", 0.8754, 0.875, 0.1344], ["Al", 0.0004, 0.0001, 0.0873], ["Ga", 0.2544, 0.2469, 0.0912], ["Al", 0.9988, 0.5006, 0.0907], ["Ga", 0.2514, 0.748, 0.0909], ["Al", 0.5082, 0.9941, 0.0892], ["Ga", 0.7545, 0.2472, 0.087], ["Al", 0.5062, 0.4932, 0.0881], ["Ga", 0.7525, 0.7488, 0.0883], ["As", 0.1215, 0.3673, 0.0493], ["As", 0.3907, 0.1315, 0.0463], ["As", 0.1276, 0.8685, 0.0435], ["As", 0.3777, 0.6223, 0.0456], ["As", 0.6285, 0.368, 0.0383], ["As", 0.887, 0.1304, 0.0375], ["As", 0.6286, 0.8685, 0.0406], ["As", 0.8823, 0.6267, 0.0441], ["Al", 0.9895, 0.2945, 0.993], ["Ga", 0.2785, 0.9866, 0.0086], ["Al", 0.0378, 0.7104, 0.9978], ["Ga", 0.2299, 0.5061, 0.0077], ["Al", 0.5359, 0.2084, 0.9927], ["Ga", 0.744, 0.0114, 0.9977], ["Al", 0.4676, 0.7709, 0.9987], ["Ga", 0.7768, 0.487, 0.9985], ["Zr", 0.9998, 0.5535, 0.6624], ["O", 0.4452, 0.7688, 0.832], ["Zr", 0.1652, 0.0589, 0.6134], ["O", 0.3647, 0.3661, 0.5736], ["Zr", 0.5529, 0.7023, 0.7327], ["O", 0.0846, 0.2719, 0.95], ["O", 0.9866, 0.7492, 0.5764], ["O", 0.6849, 0.7, 0.7754], ["O", 0.3752, 0.1187, 0.7413], ["O", 0.1115, 0.4279, 0.6838], ["O", 0.2118, 0.6021, 0.749], ["O", 0.9116, 0.8933, 0.4687], ["La", 0.8643, 0.6069, 0.8046], ["O", 0.103, 0.2113, 0.7441], ["O", 0.8036, 0.8953, 0.5964], ["La", 0.1024, 0.4734, 0.9097], ["Zr", 0.7058, 0.0092, 0.6414], ["La", 0.0308, 0.9725, 0.9372], ["O", 0.0197, 0.1028, 0.4848], ["La", 0.795, 0.7283, 0.9234], ["O", 0.6127, 0.1318, 0.4746], ["O", 0.5894, 0.3789, 0.6755], ["O", 0.7102, 0.9453, 0.819], ["O", 0.5548, 0.2599, 0.5478], ["O", 0.0217, 0.9608, 0.6322], ["La", 0.6768, 0.0365, 0.7478], ["O", 0.1732, 0.019, 0.8183], ["La", 0.5083, 0.3389, 0.7482], ["O", 0.22, 0.6273, 0.8794], ["O", 0.8943, 0.3996, 0.9746], ["O", 0.9666, 0.1734, 0.8403], ["O", 0.4748, 0.6995, 0.9501], ["La", 0.4968, 0.5008, 0.9463], ["La", 0.1792, 0.375, 0.6048], ["O", 0.2831, 0.8027, 0.5054], ["O", 0.1239, 0.6364, 0.4832], ["La", 0.4888, 0.2566, 0.8675], ["O", 0.8484, 0.6432, 0.6356], ["O", 0.5786, 0.8936, 0.6135], ["O", 0.8066, 0.9023, 0.681], ["La", 0.8675, 0.278, 0.6261], ["O", 0.4554, 0.2643, 0.95], ["O", 0.1652, 0.9388, 0.5622], ["O", 0.3829, 0.8893, 0.9813], ["La", 0.338, 0.5361, 0.8236], ["O", 0.9495, 0.8786, 0.8776], ["O", 0.3366, 0.0833, 0.5867], ["Zr", 0.2544, 0.2169, 0.7105], ["O", 0.1221, 0.5956, 0.9781], ["O", 0.9687, 0.6126, 0.8843], ["O", 0.4034, 0.3293, 0.8114], ["La", 0.5358, 0.4826, 0.5577], ["O", 0.053, 0.7454, 0.8085], ["La", 0.9855, 0.0621, 0.704], ["O", 0.8742, 0.4022, 0.7978], ["O", 0.2808, 0.4258, 0.9591], ["Zr", 0.5018, 0.723, 0.6255], ["O", 0.2187, 0.0553, 0.6741], ["Zr", 0.7068, 0.1706, 0.5339], ["Zr", 0.9159, 0.8137, 0.6406], ["La", 0.0778, 0.4316, 0.7571], ["O", 0.998, 0.8976, 0.744], ["O", 0.5654, 0.0637, 0.6772], ["O", 0.6276, 0.679, 0.5791], ["O", 0.4734, 0.5548, 0.7503], ["Zr", 0.701, 0.5072, 0.6568], ["O", 0.298, 0.3707, 0.7373], ["La", 0.9459, 0.9444, 0.5402], ["O", 0.8945, 0.1924, 0.5569], ["O", 0.6329, 0.6648, 0.6778], ["O", 0.7409, 0.6762, 0.8555], ["O", 0.9666, 0.4522, 0.5039], ["La", 0.167, 0.2186, 0.8265], ["O", 0.4172, 0.7381, 0.6841], ["La", 0.386, 0.9418, 0.6914], ["O", 0.9735, 0.6, 0.737], ["Zr", 0.6262, 0.7923, 0.8314], ["O", 0.051, 0.7312, 0.6755], ["O", 0.7758, 0.7502, 0.5143], ["O", 0.2726, 0.2438, 0.8898], ["Zr", 0.8164, 0.2407, 0.8115], ["O", 0.3802, 0.0467, 0.4956], ["O", 0.4642, 0.4675, 0.8793], ["La", 0.8563, 0.5843, 0.5606], ["O", 0.9806, 0.4604, 0.604], ["La", 0.3134, 0.5351, 0.6872], ["O", 0.7964, 0.2721, 0.4902], ["O", 0.2176, 0.0708, 0.9632], ["La", 0.4959, 0.2378, 0.6226], ["O", 0.8142, 0.1335, 0.6747], ["O", 0.7061, 0.2188, 0.861], ["O", 0.5277, 0.903, 0.5188], ["La", 0.392, 0.8472, 0.9054], ["O", 0.9866, 0.7819, 0.9536], ["O", 0.7224, 0.4428, 0.5975], ["Zr", 0.9841, 0.2645, 0.5097], ["O", 0.5313, 0.5381, 0.493], ["O", 0.2518, 0.8566, 0.7429], ["La", 0.3514, 0.9488, 0.7996], ["La", 0.1807, 0.7039, 0.5661], ["O", 0.6199, 0.8416, 0.8946], ["O", 0.0715, 0.2021, 0.6259], ["La", 0.3478, 0.2388, 0.518], ["Zr", 0.6652, 0.8455, 0.5536], ["O", 0.8502, 0.4404, 0.6787], ["O", 0.8597, 0.1054, 0.7679], ["O", 0.6942, 0.1518, 0.6015], ["O", 0.4653, 0.0332, 0.8659], ["O", 0.1823, 0.5805, 0.6252], ["Zr", 0.348, 0.9298, 0.5434], ["O", 0.6315, 0.1067, 0.9707], ["O", 0.3665, 0.3689, 0.4592], ["O", 0.6993, 0.5651, 0.9557], ["O", 0.1437, 0.2764, 0.5367], ["O", 0.8115, 0.957, 0.9476], ["La", 0.6797, 0.0341, 0.8942], ["Zr", 0.0844, 0.7451, 0.8721], ["Zr", 0.1029, 0.7489, 0.7417], ["O", 0.7446, 0.0005, 0.5291], ["O", 0.5197, 0.8787, 0.7492], ["O", 0.3636, 0.796, 0.5906], ["O", 0.1843, 0.8704, 0.9016], ["Zr", 0.2661, 0.2398, 0.9499], ["La", 0.9682, 0.9689, 0.8121], ["O", 0.1534, 0.4283, 0.8302], ["O", 0.3231, 0.2913, 0.6572], ["O", 0.6535, 0.2219, 0.7762], ["O", 0.458, 0.5554, 0.6243]]}, "structure_after_r2scan": {"lattice_angstrom": [[11.347, 0.0, 0.0], [0.0, 11.347, 0.0], [0.0, 0.0, 31.667]], "sites_fractional": [["Al", 0.9841, 0.0022, 0.4431], ["Ga", 0.2823, 0.2818, 0.4185], ["Al", 0.0256, 0.5248, 0.4585], ["Ga", 0.2243, 0.736, 0.4514], ["Al", 0.5203, 0.9955, 0.4724], ["Ga", 0.7136, 0.2231, 0.4409], ["Al", 0.4704, 0.4778, 0.4484], ["Ga", 0.7922, 0.7811, 0.4545], ["As", 0.1087, 0.384, 0.403], ["As", 0.3886, 0.113, 0.401], ["As", 0.1278, 0.8815, 0.4041], ["As", 0.3678, 0.6279, 0.4061], ["As", 0.6168, 0.3786, 0.4022], ["As", 0.8621, 0.1233, 0.3982], ["As", 0.6231, 0.8734, 0.4132], ["As", 0.8831, 0.6263, 0.4092], ["Al", 0.9946, 0.2484, 0.3573], ["Ga", 0.2526, 0.0009, 0.3576], ["Al", 0.0014, 0.7517, 0.3605], ["Ga", 0.2501, 0.5062, 0.3581], ["Al", 0.501, 0.2491, 0.3566], ["Ga", 0.7383, 0.9895, 0.359], ["Al", 0.5013, 0.751, 0.3624], ["Ga", 0.7535, 0.5032, 0.361], ["As", 0.1246, 0.125, 0.3135], ["As", 0.3754, 0.375, 0.3135], ["As", 0.1246, 0.625, 0.3135], ["As", 0.3754, 0.875, 0.3135], ["As", 0.6246, 0.125, 0.3135], ["As", 0.8754, 0.375, 0.3135], ["As", 0.6246, 0.625, 0.3135], ["As", 0.8754, 0.875, 0.3135], ["Al", 0.0, 0.0, 0.2687], ["Ga", 0.25, 0.25, 0.2687], ["Al", 0.0, 0.5, 0.2687], ["Ga", 0.25, 0.75, 0.2687], ["Al", 0.5, 0.0, 0.2687], ["Ga", 0.75, 0.25, 0.2687], ["Al", 0.5, 0.5, 0.2687], ["Ga", 0.75, 0.75, 0.2687], ["As", 0.1246, 0.375, 0.224], ["As", 0.3754, 0.125, 0.224], ["As", 0.1246, 0.875, 0.224], ["As", 0.3754, 0.625, 0.224], ["As", 0.6246, 0.375, 0.224], ["As", 0.8754, 0.125, 0.224], ["As", 0.6246, 0.875, 0.224], ["As", 0.8754, 0.625, 0.224], ["Al", 0.0, 0.25, 0.1792], ["Ga", 0.25, 0.0, 0.1792], ["Al", 0.0, 0.75, 0.1792], ["Ga", 0.25, 0.5, 0.1792], ["Al", 0.5, 0.25, 0.1792], ["Ga", 0.75, 0.0, 0.1792], ["Al", 0.5, 0.75, 0.1792], ["Ga", 0.75, 0.5, 0.1792], ["As", 0.1246, 0.125, 0.1344], ["As", 0.3754, 0.375, 0.1344], ["As", 0.1246, 0.625, 0.1344], ["As", 0.3754, 0.875, 0.1344], ["As", 0.6246, 0.125, 0.1344], ["As", 0.8754, 0.375, 0.1344], ["As", 0.6246, 0.625, 0.1344], ["As", 0.8754, 0.875, 0.1344], ["Al", 0.9998, 0.0008, 0.0883], ["Ga", 0.2529, 0.2484, 0.0917], ["Al", 0.9968, 0.5025, 0.0907], ["Ga", 0.2509, 0.7487, 0.0906], ["Al", 0.5052, 0.9964, 0.0887], ["Ga", 0.7519, 0.2498, 0.0882], ["Al", 0.5058, 0.4939, 0.0881], ["Ga", 0.7511, 0.7494, 0.0888], ["As", 0.1182, 0.3669, 0.0507], ["As", 0.3877, 0.1364, 0.0464], ["As", 0.1243, 0.8712, 0.0439], ["As", 0.3764, 0.6209, 0.0455], ["As", 0.6283, 0.3692, 0.0393], ["As", 0.8847, 0.1329, 0.0409], ["As", 0.6263, 0.8678, 0.0416], ["As", 0.8783, 0.6276, 0.044], ["Al", 0.986, 0.2881, 0.9959], ["Ga", 0.2738, 0.9922, 0.0093], ["Al", 0.0343, 0.7138, 0.9991], ["Ga", 0.229, 0.5027, 0.0089], ["Al", 0.5315, 0.2165, 0.9929], ["Ga", 0.7426, 0.0148, 0.0015], ["Al", 0.4668, 0.7689, 0.9991], ["Ga", 0.7739, 0.4856, 0.9979], ["Zr", 0.0047, 0.5401, 0.6474], ["O", 0.4309, 0.8016, 0.8387], ["Zr", 0.1654, 0.0461, 0.615], ["O", 0.3658, 0.3531, 0.5738], ["Zr", 0.5499, 0.6995, 0.7335], ["O", 0.0794, 0.2587, 0.9531], ["O", 0.981, 0.7317, 0.5748], ["O", 0.6645, 0.6974, 0.7818], ["O", 0.3581, 0.0923, 0.7411], ["O", 0.1082, 0.4241, 0.679], ["O", 0.1797, 0.5756, 0.749], ["O", 0.9125, 0.887, 0.4691], ["La", 0.8323, 0.584, 0.8179], ["O", 0.0983, 0.2135, 0.7412], ["O", 0.7993, 0.8841, 0.5954], ["La", 0.0697, 0.4717, 0.9206], ["Zr", 0.7012, 0.9955, 0.6408], ["La", 0.0293, 0.9728, 0.9363], ["O", 0.0193, 0.0996, 0.4841], ["La", 0.7821, 0.7371, 0.9269], ["O", 0.6101, 0.1236, 0.4736], ["O", 0.6018, 0.3657, 0.6774], ["O", 0.6984, 0.9493, 0.8199], ["O", 0.5526, 0.249, 0.547], ["O", 0.0182, 0.9414, 0.6312], ["La", 0.6523, 0.0349, 0.749], ["O", 0.1444, 0.0229, 0.814], ["La", 0.5094, 0.3577, 0.7482], ["O", 0.1887, 0.5991, 0.8818], ["O", 0.8991, 0.4002, 0.9752], ["O", 0.9374, 0.161, 0.8433], ["O", 0.4745, 0.7083, 0.949], ["La", 0.4867, 0.5103, 0.9389], ["La", 0.1836, 0.3548, 0.6034], ["O", 0.2787, 0.7965, 0.5018], ["O", 0.1235, 0.6278, 0.4792], ["La", 0.4744, 0.2614, 0.861], ["O", 0.8419, 0.6266, 0.6304], ["O", 0.5735, 0.8809, 0.612], ["O", 0.8002, 0.8855, 0.6792], ["La", 0.8629, 0.2626, 0.6244], ["O", 0.4519, 0.2718, 0.95], ["O", 0.1615, 0.9238, 0.5623], ["O", 0.3804, 0.8895, 0.9869], ["La", 0.29, 0.5192, 0.82], ["O", 0.9363, 0.8695, 0.879], ["O", 0.3339, 0.0629, 0.5842], ["Zr", 0.2523, 0.2021, 0.7097], ["O", 0.1162, 0.5943, 0.9819], ["O", 0.9439, 0.6102, 0.8863], ["O", 0.3636, 0.329, 0.8051], ["La", 0.5335, 0.4702, 0.5577], ["O", 0.0852, 0.7599, 0.8134], ["La", 0.9787, 0.046, 0.7047], ["O", 0.8332, 0.3886, 0.7939], ["O", 0.2701, 0.4233, 0.9593], ["Zr", 0.4979, 0.7091, 0.6232], ["O", 0.1988, 0.0333, 0.6775], ["Zr", 0.7043, 0.1593, 0.5333], ["Zr", 0.91, 0.7993, 0.6401], ["La", 0.0224, 0.423, 0.7482], ["O", 0.9803, 0.8845, 0.7459], ["O", 0.56, 0.0535, 0.6759], ["O", 0.6275, 0.6658, 0.5778], ["O", 0.4514, 0.5637, 0.751], ["Zr", 0.708, 0.4984, 0.6565], ["O", 0.3306, 0.3595, 0.718], ["La", 0.9449, 0.9396, 0.542], ["O", 0.8907, 0.178, 0.5557], ["O", 0.6338, 0.6477, 0.6802], ["O", 0.7063, 0.674, 0.8635], ["O", 0.9626, 0.4441, 0.4994], ["La", 0.1421, 0.2189, 0.8257], ["O", 0.4187, 0.7339, 0.6814], ["La", 0.3822, 0.9348, 0.6887], ["O", 0.9419, 0.6122, 0.7588], ["Zr", 0.6097, 0.8012, 0.8358], ["O", 0.0309, 0.7032, 0.6783], ["O", 0.7701, 0.7394, 0.512], ["O", 0.2586, 0.251, 0.8871], ["Zr", 0.7912, 0.2295, 0.813], ["O", 0.3791, 0.0346, 0.4941], ["O", 0.449, 0.4669, 0.8733], ["La", 0.8445, 0.5732, 0.5553], ["O", 0.9767, 0.44, 0.5945], ["La", 0.2942, 0.5513, 0.6891], ["O", 0.7931, 0.2648, 0.4903], ["O", 0.2274, 0.0649, 0.9589], ["La", 0.4971, 0.2317, 0.6242], ["O", 0.8125, 0.1179, 0.6722], ["O", 0.6888, 0.2327, 0.8649], ["O", 0.5265, 0.8908, 0.5167], ["La", 0.3918, 0.8858, 0.91], ["O", 0.9895, 0.7779, 0.9527], ["O", 0.7179, 0.4284, 0.5974], ["Zr", 0.9825, 0.2589, 0.51], ["O", 0.5324, 0.5307, 0.4933], ["O", 0.2357, 0.8236, 0.738], ["La", 0.302, 0.9173, 0.7941], ["La", 0.1742, 0.6924, 0.5584], ["O", 0.6162, 0.8599, 0.8981], ["O", 0.0627, 0.1842, 0.6222], ["La", 0.3514, 0.2262, 0.5171], ["Zr", 0.6614, 0.8342, 0.5524], ["O", 0.8637, 0.4348, 0.6777], ["O", 0.8397, 0.1027, 0.7667], ["O", 0.6891, 0.1375, 0.6006], ["O", 0.4736, 0.0621, 0.8845], ["O", 0.1728, 0.5699, 0.6183], ["Zr", 0.3455, 0.918, 0.5425], ["O", 0.6319, 0.1132, 0.9751], ["O", 0.3667, 0.3646, 0.4591], ["O", 0.6943, 0.5608, 0.9555], ["O", 0.145, 0.2706, 0.5345], ["O", 0.8164, 0.963, 0.9525], ["La", 0.6784, 0.0504, 0.9003], ["Zr", 0.0769, 0.7387, 0.8759], ["Zr", 0.0744, 0.7318, 0.7465], ["O", 0.7405, 0.9892, 0.5278], ["O", 0.5064, 0.8718, 0.7478], ["O", 0.3638, 0.7746, 0.5859], ["O", 0.1807, 0.8671, 0.8997], ["Zr", 0.2652, 0.2401, 0.9471], ["La", 0.9433, 0.9612, 0.8136], ["O", 0.1084, 0.4162, 0.8177], ["O", 0.3052, 0.2262, 0.6483], ["O", 0.6199, 0.211, 0.7826], ["O", 0.4549, 0.5416, 0.6247]]}, "definitions": "The barrier for holes is the channel's valence edge less the insulator's, and that for electrons is the insulator's conduction edge less the channel's. By our own rule, the glass's valence edge passes over one filled level for every 20 anions, which in oxides usually puts it 0.2 to 0.7 eV under the highest, and with nitrogen can put it further. Its conduction edge passes over up to as many empty levels that are spread over fewer than ten atoms.", "run_times": ["r²SCAN and HSE06 on the channel's crystal in our DFT code (8 atoms): 41 s on 16 vCPUs (AMD EPYC).", "melt, quench and vibrations of the glass with PET-MAD, 6 runs (100 atoms): 2,197 to 2,716 s each on 4 vCPUs (AMD EPYC).", "r²SCAN relaxation of the glass in our DFT code, 6 runs (100 atoms): 167 to 1,066 s each on 16 vCPUs (AMD EPYC, Intel Xeon).", "levels of the glass in our DFT code, once with HSE06 and twice with dielectric-dependent PBE0, 6 runs (100 atoms): 274 to 711 s each on 16 vCPUs (AMD EPYC, Intel Xeon).", "melt and quench of the insulator on the channel with PET-MAD, 10 runs (216 atoms): 861 to 2,227 s each on 16 vCPUs (AMD EPYC, Intel Xeon).", "r²SCAN relaxation of the stack in our DFT code, 10 runs (216 atoms): 243 to 708 s each on 16 vCPUs (Intel Xeon)."]}